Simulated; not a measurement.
{"formula": "Eu2NiH6", "space_group": "I4/mmm", "property": "Mössbauer parameters", "of": {"nucleus": "151Eu"}, "method": {"name": "r²SCAN", "program": "dft", "known_error": "In our tests its isomer shifts missed 26 measured ones by 1.3 mm/s on average, of a range of 14."}, "notes": ["The parameters are for atoms at rest. Velocities are for the γ ray of 21.54 keV. The coupling is eQVzz, for the ground level's tabulated quadrupole moment Q of +903 mb (Stone, IAEA, INDC(NDS)-0833, 2021).", "The isomer shift is against EuF₃, from the density at the nucleus by a straight line that is fitted to the measured shifts of 26 sites. It spreads the shifts of Eu(II) about half as widely again as they are measured. For Eu(III) it has held only in oxides and a fluoride. Beside Cl and Br, r²SCAN left that ion partly divalent, and its shift 4 mm/s too low. We haven't compared this nucleus's calculated couplings with measured ones.", "Spin–orbit coupling is left out, which can move the gradients at and beside Eu. In our tests it moved some heavy elements' by next to nothing, and Bi's in Bi₂Se₃ by over half.", "The gradients are those of the magnetic state, whose order, uneven filling of the orbitals or slight distortion can give a site a gradient or an asymmetry that the structure's symmetry forbids.", "In a metal, Eu that is really trivalent or of intermediate valence can come out too nearly divalent, with a shift that is several mm/s too low.", "The remaining notes are on the crystal's structure and ground state.", "r²SCAN puts Eu's filled 4f levels too high, which narrows the gap of a compound of divalent Eu or closes it, and its volume can be 5% too small.", "r²SCAN can choose the wrong magnetic order in a metal."], "values": {"sites": {"Eu": {"isomer_shift_mm_per_s": -8.6, "quadrupole_coupling_mm_per_s": -2.84, "Vzz_1e21_V_per_m2": -2.26, "asymmetry": 0, "Vzz_axis": "along c"}}}, "structure": {"cell": {"a": 3.641, "c": 13.509}, "sites": [["Eu", "4e", 0, 0, 0.3587], ["Ni", "2a", 0, 0, 0], ["H", "4c", 0, 0.5, 0], ["H", "4d", 0, 0.5, 0.25], ["H", "4e", 0, 0, 0.116]], "relaxed_in": "r²SCAN", "starting_structure": "a calculated one, made by putting other elements into a structure from the Materials Project or the Crystallography Open Database and relaxing it with the learned potential PET-OMat"}, "ground_state": {"method": "r²SCAN", "program": "dft", "energy_above_hull_meV_per_atom": 0, "magnetic_order": "ferromagnetic"}, "notes_on_the_results": {"notes": ["No hyperfine field is given, since in our tests at Eu and Gd its contact part was 3 to 8 times the whole measured field."]}, "run_times": {"this_property": ["r²SCAN single point with electric field gradients, 2 runs (9 atoms, spin-polarised): 38 s (2,352 k-points) and 73 s (4,608 k-points) on 16 vCPUs (Intel Xeon)."]}}